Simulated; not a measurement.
{"formula": "Ca(SCN)2", "space_group": "C2/c", "property": "phonon spectrum", "method": {"name": "harmonic phonons by finite displacements in r²SCAN", "program": "The DFT code for the forces and phonopy 4.13 for the interpolation, with our own scripts for the force constants and sums", "known_error": "In our tests of r²SCAN on insulators without moments, the highest optical frequency at Γ, without any longitudinal shift, was typically 1.3% from the measured one (91 crystals) and the entropy at 298 K 1.2% (62), with nine in ten within about 6 and 4%, but one soft polar mode was 30% too low."}, "notes": ["The force constants are from frozen waves at 6 distinct wavevectors, on a superlattice that is at least 11 Å across.", "The LO–TO splitting is from Born charges and ε∞ found by perturbation theory with r²SCAN.", "The optical frequencies at Γ are without the shift of the longitudinal modes.", "The sums over the modes are given whether or not the crystal survives to each temperature, and leave out anharmonicity and thermal expansion.", "An instability between the calculated wavevectors could be missed, as could a weak one to a uniform strain.", "The Debye temperature is that of a Debye spectrum with the same mean frequency, and can lie far from the usual one, which rests on the sound waves.", "The dispersion's lines are in the reciprocal axes of the conventional cell, and run from Γ up to the wave that doubles the primitive cell. A point with * is interpolated, which is least sure for the lowest branches, and can make a real mode imaginary. At ζ = 0 the longitudinal modes have their shift for that direction.", "Wavevectors q are in the reciprocal axes of the conventional cell.", "The remaining notes are on the crystal's structure and ground state.", "The gap in r²SCAN is typically 20 to 30% too narrow, by our tests."], "values": {"has_imaginary_modes": false, "highest_frequency_cm-1": 2127, "optical_frequencies_at_gamma_cm-1": [80, 80, 84, 100, 105, 125, 127, 132, 139, 156, 157, 161, 173, 178, 180, 196, 201, 204, 213, 224, 226, 235, 256, 493, 493, 501, 504, 509, 509, 515, 516, 819, 819, 824, 827, 2074, 2079, 2082, 2088], "highest_longitudinal_frequency_at_gamma_cm-1": 2127, "frequencies_at_zone_boundary_cm-1": {"q = (0, 0, 1/2)": [56, 56, 68, 68, 85, 85, 102, 102, 118, 118, 149, 149, 150, 150, 162, 162, 176, 176, 191, 191, 210, 210, 220, 220, 280, 280, 494, 494, 504, 504, 510, 510, 516, 516, 819, 819, 826, 826, 2076, 2076, 2091, 2091], "q = (1/2, 1/2, 0)": [64, 69, 78, 80, 81, 95, 99, 115, 119, 125, 128, 147, 147, 157, 161, 167, 183, 186, 188, 207, 210, 220, 224, 234, 237, 267, 491, 494, 501, 504, 507, 508, 514, 515, 819, 820, 824, 825, 2073, 2080, 2084, 2123], "q = (1, 0, 0)": [65, 72, 87, 89, 94, 103, 114, 116, 128, 135, 136, 143, 149, 159, 160, 171, 173, 177, 193, 203, 205, 215, 222, 234, 234, 252, 487, 499, 501, 504, 506, 509, 513, 515, 817, 822, 823, 825, 2081, 2087, 2094, 2097], "q = (1/2, 1/2, 1/2)": [70, 74, 80, 84, 87, 89, 103, 105, 119, 120, 125, 142, 151, 153, 171, 184, 184, 187, 192, 203, 206, 208, 226, 230, 250, 251, 490, 498, 500, 502, 505, 509, 514, 515, 820, 820, 824, 825, 2074, 2083, 2088, 2114], "q = (1, 0, 1/2)": [72, 72, 87, 87, 98, 98, 121, 121, 130, 130, 144, 144, 153, 153, 170, 170, 180, 180, 185, 185, 206, 206, 222, 222, 251, 251, 492, 492, 504, 504, 506, 506, 514, 514, 819, 819, 825, 825, 2085, 2085, 2093, 2093]}, "dispersion_cm-1": {"(ζ, 0, 0)": {"ζ = 0": [0, 0, 0, 80, 81, 84, 100, 105, 125, 127, 132, 155, 156, 157, 173, 178, 180, 196, 201, 204, 213, 223, 226, 226, 235, 256, 493, 495, 501, 507, 509, 509, 515, 516, 819, 819, 824, 827, 2074, 2079, 2088, 2101], "ζ = 1/2*": [42, 59, 69, 78, 85, 94, 102, 110, 117, 123, 146, 148, 159, 163, 165, 167, 175, 193, 199, 207, 212, 215, 219, 229, 236, 254, 490, 497, 503, 504, 507, 510, 514, 515, 818, 820, 824, 826, 2077, 2080, 2091, 2103], "ζ = 1": [65, 72, 87, 89, 94, 103, 114, 116, 128, 135, 136, 143, 149, 159, 160, 171, 173, 177, 193, 203, 205, 215, 222, 234, 234, 252, 487, 499, 501, 504, 506, 509, 513, 515, 817, 822, 823, 825, 2081, 2087, 2094, 2097]}, "(0, ζ, 0)": {"ζ = 0": [0, 0, 0, 80, 80, 84, 100, 105, 125, 127, 133, 139, 156, 157, 161, 173, 178, 180, 201, 205, 213, 224, 226, 235, 242, 286, 493, 493, 503, 504, 509, 510, 515, 516, 819, 819, 824, 827, 2074, 2079, 2082, 2127], "ζ = 1/2*": [65, 68, 75, 81, 86, 94, 112, 113, 121, 123, 137, 140, 146, 149, 157, 169, 181, 193, 197, 200, 208, 218, 228, 232, 238, 266, 489, 500, 501, 503, 503, 510, 514, 516, 818, 821, 824, 825, 2076, 2077, 2089, 2120], "ζ = 1": [65, 72, 87, 89, 94, 103, 114, 116, 128, 135, 136, 143, 149, 159, 160, 171, 173, 177, 193, 203, 205, 215, 222, 234, 234, 252, 487, 499, 501, 504, 506, 509, 513, 515, 817, 822, 823, 825, 2081, 2087, 2094, 2097]}, "(0, 0, ζ)": {"ζ = 0": [0, 0, 0, 80, 83, 84, 100, 105, 125, 127, 132, 140, 156, 157, 166, 173, 178, 180, 196, 201, 206, 213, 226, 235, 256, 280, 493, 494, 501, 509, 509, 511, 515, 516, 819, 819, 824, 827, 2074, 2079, 2088, 2094], "ζ = 1/4*": [31, 36, 55, 77, 78, 95, 99, 104, 113, 121, 141, 141, 153, 157, 163, 175, 177, 183, 193, 195, 207, 212, 213, 230, 269, 281, 493, 494, 502, 507, 509, 511, 515, 516, 819, 819, 825, 827, 2075, 2078, 2089, 2093], "ζ = 1/2": [56, 56, 68, 68, 85, 85, 102, 102, 118, 118, 149, 149, 150, 150, 162, 162, 176, 176, 191, 191, 210, 210, 220, 220, 280, 280, 494, 494, 504, 504, 510, 510, 516, 516, 819, 819, 826, 826, 2076, 2076, 2091, 2091]}}, "density_of_states": {"bin_width_cm-1": 200, "percent_of_modes": [46, 16, 19, 0, 10, 0, 0, 0, 0, 0, 10]}, "mean_frequency_cm-1": 468, "mean_frequency_by_element_cm-1": {"Ca": 162, "C": 763, "N": 557, "S": 238}, "debye_temperature_of_the_mean_frequency_K": 898, "widest_gap_cm-1": 1246, "branch_groups": [{"branches": 26, "range_cm-1": [0, 286], "kinetic_energy_percent": {"S": 38, "N": 27, "Ca": 23, "C": 12}}, {"branches": 8, "range_cm-1": [487, 516], "kinetic_energy_percent": {"C": 72, "N": 23}}, {"branches": 4, "range_cm-1": [816, 827], "kinetic_energy_percent": {"S": 41, "N": 39, "C": 19}}, {"branches": 4, "range_cm-1": [2073, 2127], "kinetic_energy_percent": {"C": 61, "N": 38}}], "zero_point_energy_meV_per_atom": 87.1, "vibrational_free_energy_meV_per_atom": {"50 K": 87, "100 K": 84, "200 K": 71, "298 K": 51, "600 K": -47, "1000 K": -228}, "vibrational_entropy_J_per_K_mol_atoms": {"50 K": 2.2, "100 K": 7.6, "200 K": 16.7, "298 K": 23.6, "600 K": 37.6, "1000 K": 49.1}, "isochoric_heat_capacity_J_per_K_mol_atoms": {"50 K": 4.8, "100 K": 10.6, "200 K": 15.8, "298 K": 18.4, "600 K": 21.6, "1000 K": 23.2}, "isochoric_specific_heat_at_298_K_J_per_g_K": 0.824, "mean_on_site_force_constant_N_per_m": {"Ca": 72, "C": 754, "N": 580, "S": 234}, "rms_displacement_along_one_axis_at_298_K_Å": {"Ca": 0.118, "C": 0.117, "N": 0.131, "S": 0.142}, "rms_displacement_along_one_axis_at_0_K_Å": {"Ca": 0.056, "C": 0.065, "N": 0.072, "S": 0.065}, "rms_displacement_by_axis_at_298_K_Å": {"Ca": {"a": 0.134, "b": 0.109, "c": 0.107}, "C": {"a": 0.126, "b": 0.111, "c": 0.113}, "N": {"a": 0.146, "b": 0.117, "c": 0.127}, "S": {"a": 0.129, "b": 0.126, "c": 0.168}}}, "structure": {"cell": {"a": 9.754, "b": 6.404, "c": 7.761, "beta": 90.29}, "sites": [["Ca", "4e", 0, 0.0883, 0.25], ["C", "8f", 0.1162, 0.3599, 0.8979], ["N", "8f", 0.0566, 0.2128, 0.95], ["S", "8f", 0.2006, 0.4426, 0.3233]], "relaxed_in": "r²SCAN", "starting_structure": "a measured one from the Crystallography Open Database"}, "ground_state": {"method": "r²SCAN", "program": "dft", "energy_above_hull_meV_per_atom": 193, "magnetic_order": "none"}, "notes_on_the_results": {"notes": ["The zone's boundary is listed only where a wave doubles the cell. The softest mode there has 41% of its kinetic energy on S, 36% on Ca, 11% on N and 11% on C, and moves the atoms mostly along a. Ca moves furthest."]}, "run_times": {"this_property": ["r²SCAN single point, 23 runs (14 atoms, 4×4×4 k-mesh): 13 to 21 s each on 4 vCPUs (AMD EPYC), summing to 7.0 min.", "r²SCAN single point, 75 runs (28 atoms, 32 k-points): 9 to 19 s each on 16 vCPUs (AMD EPYC), summing to 16 min.", "r²SCAN DFPT permittivity and Born charges with their ground state (14 atoms, 48 k-points, further k-points of its own for the field's response): 15 s on 4 vCPUs (Intel Xeon 6975P-C).", "phonopy, phonon spectrum and thermal properties from given force constants (14 atoms): 5 s on 4 vCPUs (AMD EPYC).", "phonopy, phonon density of states from given force constants (14 atoms): 3 s on 4 vCPUs (AMD EPYC).", "phonopy, phonon dispersion from given force constants (14 atoms): 3 s on 4 vCPUs (AMD EPYC).", "Together these used 4.7 vCPU-hours."]}}